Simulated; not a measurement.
{"formula": "Sr3Zn2In4", "space_group": "C2/m", "property": "surface energy and work function", "of": {"face": "(1 0 0)", "termination": "half a plane of Sr, with In at 1.07 Å beneath it as cut"}, "method": {"name": "r²SCAN on a slab", "program": "dft", "known_error": "In our r²SCAN tests, work functions were 0.2 eV too low on average and up to 0.7 (37 faces of 16 crystals), and five elements' mean surface energies within 21% of measurement; compounds' are untested."}, "notes": ["The surface stress is rough: in our test on one face of a metal, it went from 0.8 to 1.9 N/m with the mesh and the thickness.", "The cut leaves half of one plane on each side, and a face that ends in a whole plane can have very different values.", "The cut breaks 17.5 Sr–In (3.50 to 3.74 Å), 8.8 Sr–Zn (3.50 to 3.95 Å), 2.2 In–In (3.10 Å) and 2.2 Sr–Sr (3.99 Å) bonds per nm², for the two new faces together.", "The slab is bare and stoichiometric. A learned potential (PET-OMat) chose its cut and starting positions, from which r²SCAN relaxed it. A reconstruction may have been missed, and no other thickness was tried."], "caution": "The crystal's structure or ground state is in some doubt; see the notes after the results.", "structure": {"cell": {"a": 11.775, "b": 4.848, "c": 9.413, "beta": 106.59}, "sites": [["Sr", "2a", 0, 0, 0], ["Sr", "4i", 0.362, 0, 0.318], ["Zn", "4i", 0.3389, 0, 0.6728], ["In", "4i", 0.095, 0, 0.4149], ["In", "4i", 0.276, 0, 0.9293]], "relaxed_in": "r²SCAN", "starting_structure": "a calculated one from the Alexandria database", "slab": {"atoms": 54, "thickness_A": 16.9, "surface_cell": {"a": 4.85, "b": 18.83, "gamma": 90.0}}}, "values": {"surface_energy_J_per_m2": 0.64, "work_function_eV": 2.62, "tensile_surface_stress_averaged_over_directions_N_per_m": 0.1, "outer_atoms_move_out_from_slab_middle_A": {"Sr": -0.27}}, "ground_state": {"method": "r²SCAN", "program": "dft", "energy_above_hull_meV_per_atom": 27, "magnetic_order": "none"}, "notes_on_the_results": {"notes": ["Another cut of this face gives 0.65 J/m², as the mean of its two sides.", "The remaining notes are on the crystal's structure and ground state.", "Started from a learned potential's guess instead, DFT relaxes the crystal into another form, with space group C2/m and 28.00 Å³ per atom, which is 15 meV per atom lower.", "Another structure of this formula, one from Alexandria in space group C2/m too but with its atoms arranged differently, lies 15 meV per atom below the crystal."]}, "run_times": {"this_property": ["The learned potential PET-OMat, first guess at the structure, which DFT may not use (9 atoms): 8 s on 4 vCPUs (AMD EPYC).", "The learned potential PET-OMat, screening and relaxations of candidate slabs, 3 runs (at most 112 atoms): from 40 s (1 face) to 6.3 min (15 faces) on 16 vCPUs (AMD EPYC), summing to 8.0 min.", "r²SCAN relaxation in a fixed cell, 4 runs (cell with vacuum): from 44 s (45 atoms, 16 k-points, 6 steps) to 2.1 min (54 atoms, 16 k-points, 6 steps) on 16 vCPUs, summing to 4.6 min.", "r²SCAN single point, 8 runs: from 15 s (9 atoms, 1,152 k-points) to 1.8 min (27 atoms, 72 k-points, cell with vacuum) on 16 vCPUs, summing to 7.1 min.", "Together these used 5.3 vCPU-hours.", "These runs were for 4 cuts of its faces together."]}}